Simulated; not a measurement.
{"property": "binding energies and charge levels of a defect pair", "host": "cuprite Cu₂O", "formula": "Cu2O", "space_group": "Pn-3m", "defect": "N on a site of O next to a vacancy of Cu", "symbol": "N_O–v_Cu", "method": "The defects' values and the gaps are calculated by DFT, and not measured. The main ones are the hybrid HSE06's, with r²SCAN's beside them where those were obtained. The program is the DFT code (and for some runs version 0.2.0), a plane-wave PAW code, at 420 eV, with one mean-value k-point in each supercell. In every functional the cell is held at r²SCAN's lattice, and the host's sites and the distances between them are r²SCAN's. At each charge r²SCAN relaxed many starts in the small cell (sites, bonds made or broken, spins and random moves), and the best of those in the main cell. HSE06 then relaxed the best few at the charges that might be stable, with further starts where a carrier might settle on one atom. Charged cells have Kumagai and Oba's correction (Phys. Rev. B 89, 195205), by our own code, with the static permittivity. Band edges are the perfect crystal's in the same functional, a hybrid's from a coarse mesh plus r²SCAN's change to a fine one, and they aren't shifted to the measured gap. As a check of the size, r²SCAN's lowest structures were relaxed again in the large cell. There is no spin–orbit coupling, dispersion term or vibrational energy. Each run's spin is collinear and fixed. Open shells with no net spin were tried only on dangling bonds in a covalent crystal, or where some moments had turned over by themselves. Holes on separate anions were mostly tried only with parallel spins, so their net spin is undecided.", "known_error": "Against 60 measured levels of pairs, most of them in Si and none a deep one in an oxide, this method's HSE06 missed by 0.09 eV on average and by at most 0.42, so close levels or spins may be in the wrong order, and 14 of the 60 came out metastable or at or beyond a band's edge. Against 18 measured binding energies HSE06 missed by 0.21 eV on average and by at most 0.74, nearly always binding too strongly. Other functionals' values weren't checked against measurements. Levels in wide-gap oxides and nitrides are probably less sure, since they move with the share of exact exchange. The large cell moved about 95% of r²SCAN's levels and bindings by 0.09 eV or less, though it tends to move a layered host's further. Searching 61 defects again, with three times the random moves, found a lower state in HSE06 for 5 of them, by 0.2 to 0.5 eV, and at 7 of 183 stable charges.", "definitions": "The two parts are nearest neighbours of their kinds of site, and an interstitial lies beside its partner or on an atom beside it. A binding energy is the separate parts' energy less the pair's, so it's positive where they attract. At a fixed charge the parts share it in the cheapest way that their counted states allow, which may leave a hole (h⁺) or an electron (e⁻) to the crystal. At a given Fermi level each has its own stable charge, and electrons come and go at that level. A neutral defect is the lowest of its neutral state and its charged ones with their carriers given to the crystal, at the band's edge or self-trapped. Each charge has the lowest sites, shape and spin that were found for it, so a level may join states on unlike sites. Levels are thermodynamic. Stable charges, structures and unlabelled values are HSE06's. A level at or just beyond an edge is of a localised state, and may lie inside the real gap, above all where HSE06's is too narrow. Another functional's values are for the same charges, from its own valence band, and may lie outside its own gap. They're left out where no such state was obtained in it, or its lowest isn't counted. A state isn't counted if a carrier has over 30% of its weight spread on the far half of the atoms, so shallow, hydrogen-like levels are missing, and such a donor or acceptor shows as charged across the gap. Nor is one in which the host breaks down at an extreme charge, by joining its anions with more holes than the parts bring or by further atoms leaving their sites, though most that have a milder charge's shape do count, as do most pairs with v_O at +2. Such states weren't searched in full. A state's energy is its cell's less the perfect cell's, with its electrons exchanged at the valence band's top and no reservoir for its atoms. Its nearest atoms are in Å from its middle. An atom's moment is the spin in its share of the cell, which can be a neighbour's dangling bond's. A small v is a vacancy.", "notes_with_values_in_HSE06_unless_they_name_another_method": ["Some of these results are doubtful; see the notes after them."], "band_gap_eV": {"HSE06": 2.03, "r2SCAN": 0.79}, "binding_energies": {"at_fixed_charge": [{"reaction": "N_O(0) + v_Cu(0) → N_O–v_Cu(0)", "binding_eV": {"HSE06": 0.12}}, {"reaction": "N_O(0) + v_Cu(-1) → N_O–v_Cu(-1)", "binding_eV": {"HSE06": -0.07, "r2SCAN": -0.24, "r2SCAN_in_the_large_cell": -0.2}}], "by_fermi_level_in_HSE06": [{"fermi_level": "the valence band's top", "reaction": "N_O(+1) + v_Cu(0) + e⁻ → N_O–v_Cu(0)", "binding_eV": {"HSE06": 0.08}}, {"fermi_level": "mid-gap", "reaction": "N_O(-1) + v_Cu(-1) → N_O–v_Cu(-1) + e⁻", "binding_eV": {"HSE06": -0.47}}, {"fermi_level": "the conduction band's bottom", "reaction": "N_O(-1) + v_Cu(-1) → N_O–v_Cu(-1) + e⁻", "binding_eV": {"HSE06": -1.48}}], "between_neutral_defects_in_HSE06": {"binding_eV": {"HSE06": 0.12}, "with_their_carriers_in_the_crystal": []}}, "stable_charges_in_HSE06": [0, -1], "charge_transition_levels": [{"transition": "(0/-1)", "above_valence_band_eV": {"HSE06": 0.51, "r2SCAN": 0.12, "r2SCAN_in_the_large_cell": 0.15}, "below_conduction_band_in_HSE06_eV": 1.53}], "parts_alone": {"N_O": {"stable_charges_in_HSE06": [1, 0, -1], "charge_transition_levels": [{"transition": "(+1/0)", "above_valence_band_eV": {"HSE06": 0.04}, "below_conduction_band_in_HSE06_eV": 1.99}, {"transition": "(0/-1)", "above_valence_band_eV": {"HSE06": 0.62, "r2SCAN": 0.25, "r2SCAN_in_the_large_cell": 0.23}, "below_conduction_band_in_HSE06_eV": 1.41}]}, "v_Cu": {"stable_charges_in_HSE06": [0, -1], "charge_transition_levels": [{"transition": "(0/-1)", "above_valence_band_eV": {"HSE06": 0.32}, "below_conduction_band_in_HSE06_eV": 1.71}]}}, "states": [{"method": "HSE06", "charge": 0, "stable_for_fermi_levels_eV": [0.0, 0.51], "net_spin_μB": 2, "structure": "One Cu lies between the sites, with 1 N at 1.87 Å, 3 O at 2.04 to 2.45 Å and 2 Cu at 2.49 to 2.53 Å. One N lies 0.31 Å from a 4-fold site of O, with 4 Cu at 1.81 to 1.87 Å. A 2-fold site of Cu is empty, 1.73 Å from the Cu and 3.23 Å from the N. A 2-fold site of Cu is empty, 1.34 Å from the Cu and 1.62 Å from the N. The two empty sites are 3.00 Å apart. Those two atoms are 1.87 Å apart. Its largest moments, in μB, are 0.49 on Cu, 0.36 on N, 0.24 on Cu, 0.16 on Cu and 0.12 on Cu.", "energy_eV": {"HSE06": 6809.351}, "of_which_Kumagai_Oba_correction_eV": 0, "nearest_atoms": ["Cu -0.02 -0.39 0.14", "N 0.62 1.36 -0.05", "O -1.21 -0.49 1.80", "O -1.24 -0.55 -1.98", "O 0.61 -2.34 0.01", "Cu -0.36 2.48 -1.08", "Cu 1.63 2.47 0.98", "Cu 1.87 0.59 -1.15", "Cu 1.96 -1.66 1.09"], "next_state_found": {"method": "HSE06", "higher_by_eV": {"HSE06": 0.28}, "net_spin_μB": 2, "structure": "One N lies on a 4-fold site of O, with 3 Cu at 1.78 Å. A 2-fold site of Cu is empty, 1.99 Å from the N. Its largest moments, in μB, are 0.80 on N, 0.27 on Cu, 0.20 on Cu and 0.13 on Cu."}}, {"method": "HSE06", "charge": -1, "stable_for_fermi_levels_eV": [0.51, 2.03], "net_spin_μB": 1, "structure": "One Cu lies between the sites, with 1 N at 1.87 Å, 3 O at 2.01 to 2.60 Å and 2 Cu at 2.46 to 2.55 Å. One N lies on a 4-fold site of O, with 4 Cu at 1.82 to 1.87 Å. A 2-fold site of Cu is empty, 1.19 Å from the Cu and 1.69 Å from the N. A 2-fold site of Cu is empty, 1.88 Å from the Cu and 3.36 Å from the N. The two empty sites are 3.00 Å apart. Those two atoms are 1.87 Å apart. Its largest moments, in μB, are 0.41 on Cu, 0.24 on N and 0.10 on Cu.", "energy_eV": {"HSE06": 6809.856}, "of_which_Kumagai_Oba_correction_eV": 0.337, "nearest_atoms": ["Cu 0.02 0.31 0.18", "N -0.66 -1.42 -0.05", "O 1.22 0.52 1.78", "O -0.61 2.36 -0.03", "O 1.31 0.66 -2.05", "Cu -1.70 -2.48 0.99", "Cu 0.33 -2.55 -1.07", "Cu -1.85 -0.58 -1.14", "Cu -1.93 1.68 1.06"], "next_state_found": {"method": "HSE06", "higher_by_eV": {"HSE06": 0.19}, "net_spin_μB": 1, "structure": "One N lies on a 4-fold site of O, with 3 Cu at 1.79 Å. A 2-fold site of Cu is empty, 2.08 Å from the N. Its largest moments, in μB, are 0.66 on N."}}], "search": {"charges_tried": [-4, -3, -2, -1, 0, 1, 2, 3, 4], "r2SCAN_relaxations_in_the_small_cell": 530, "r2SCAN_relaxations_in_the_main_cell": 48, "HSE06_relaxations": 7}, "host_crystal": {"lattice": "relaxed in r²SCAN", "primitive_cell_Å": ["4.2457 0.0000 0.0000", "0.0000 4.2457 0.0000", "0.0000 0.0000 4.2457"], "atoms_Å": ["Cu 0.0000 0.0000 0.0000", "Cu 0.0000 2.1228 2.1228", "Cu 2.1228 2.1228 0.0000", "Cu 2.1228 0.0000 2.1228", "O 1.0614 1.0614 1.0614", "O 3.1842 3.1842 3.1842"], "static_permittivity_in_r2SCAN_xx_yy_zz": [9.2, 9.2, 9.2], "supercells": {"small": {"atoms": 72, "nearest_image_Å": 10.4}, "main": {"atoms": 120, "nearest_image_Å": 12.7, "matrix": [[-2, 1, 2], [2, -2, 1], [2, 1, 2]], "k_point": [0.23, -0.23, 0.25]}, "large": {"atoms": 240, "nearest_image_Å": 15.9}}}, "notes_on_the_results": {"notes_with_values_in_HSE06_unless_they_name_another_method": ["v_Cu(0) has more of the host's atoms off their sites than at -1, so its further carriers may be held by the rearranged host as much as by the defect."]}, "run_times": ["search of many r²SCAN relaxations, four at a time, in the small cell, 12 runs (71 to 72 atoms): 753 to 3,598 s each on 16 vCPUs (AMD EPYC).", "r²SCAN relaxation, in the main cell, 50 runs: 57 to 329 s each on 8 vCPUs (AMD EPYC).", "HSE06 band edges, in the primitive cell (6 atoms): 10 s on 32 vCPUs (AMD EPYC).", "r²SCAN band edges, in the primitive cell, 2 runs (6 atoms): 4 to 7 s each on 32 vCPUs (AMD EPYC).", "HSE06 relaxation, in the main cell, 8 runs: 5 to 17 s each on one H100.", "r²SCAN relaxation, in the large cell, 3 runs: 5 to 11 s each on one H100."]}